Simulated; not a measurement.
{"formula": "Ba2CuIO6", "space_group": "I4/mmm", "property": "orbital make-up of the electronic states", "method": {"name": "r²SCAN, with Löwdin's projections of the states", "program": "our DFT code", "known_error": "In our tests on 61 crystals, our DFT code and VASP agreed within 0.05 eV on a centre and 1 point on a share nine times in ten, but another choice of orbitals often changes a share by 10 to 60% of itself, and typically moves a centre by 0.1 eV, or by 0.3 for an early metal's d and 0.7 for a metal's p."}, "notes": ["Our DFT code projects the states on free atoms' orbitals, made orthogonal by Löwdin's method, and our own script averages over energy, so counts and shares are approximate.", "A shell's centre is the mean energy of the middle 80% of its filled states, over all its element's atoms, and its marks are the means around their 10% and 90% points. Its count includes its share of the bonds, so a formally empty shell has one too.", "What a shell has below the lowest energy that is counted, as in the 2s bands of N, O and F, is left out, so its count can be short.", "Energies are from the Fermi level, and states are counted down to −12 eV, or −17 for Ba 5p. A shell may have gaps between its marks, so its centre is a mean and needn't be a level. Weight in a distant band can pull a mark far out, and the centre too.", "Densities of states are of both spins, and are converged to about 5%, except beside narrow peaks and in dips. Those at the Fermi level are averaged over about 0.1 eV, so beside a steep edge they take in its tail.", "The rest of the states lies in shells that aren't named, such as most elements' outer s, or in no orbital, as between the atoms. Most metals' empty p shells aren't projected on, so their neighbours' counts and shares take in part of that weight.", "The empty d shell of Ba is projected on for the shares, and not for the counts.", "The d shell of Ba is wide enough to take in part of the neighbours' states, so its weight at the Fermi level can be too high.", "These states are calculated without spin–orbit coupling, which would split Ba 5p and I 5p.", "The remaining notes are on the crystal's structure and ground state.", "Without a U, r²SCAN can turn an insulating oxide or halide with moments into a metal.", "r²SCAN can give a metal moments that are too large, or that the real one lacks, and can choose the wrong order."], "caution": "The crystal's structure or ground state is in some doubt; see the notes after the results.", "values": {"filled_shells": {"Ba 5p": {"electrons_per_atom": 5.9, "centre_eV": -12.09, "lower_mark_eV": -12.5, "upper_mark_eV": -10.9}, "Cu 3d": {"electrons_per_atom": 9.6, "centre_eV": -1.2, "lower_mark_eV": -3.4, "upper_mark_eV": -0.4}, "I 5p": {"electrons_per_atom": 1.6, "centre_eV": -7.78, "lower_mark_eV": -8.3, "upper_mark_eV": -5.8}, "O 2p": {"electrons_per_atom": 5.0, "centre_eV": -3.81, "lower_mark_eV": -6.9, "upper_mark_eV": -2.1}}, "states_at_the_fermi_level_per_eV_per_atom": 0.13, "mean_states_per_eV_per_atom_in_ranges_from_the_fermi_level": {"−1.5 to 0 eV": 0.66, "−0.3 to 0 eV": 0.23, "0 to 0.3 eV": 0.059, "0 to 1.5 eV": 0.066}, "shares_at_the_fermi_level_percent": {"Cu 3d": 66, "O 2p": 23, "I 5p": 1, "the rest": 9}, "states_at_the_fermi_level_per_eV_per_atom_of_its_element": {"Ba 5d": 0.001, "Cu 3d": 0.84, "I 5p": 0.011, "O 2p": 0.048}}, "structure": {"cell": {"a": 5.833, "c": 8.157}, "sites": [["Ba", "4d", 0, 0.5, 0.25], ["Cu", "2a", 0, 0, 0], ["I", "2b", 0, 0, 0.5], ["O", "4e", 0, 0, 0.2617], ["O", "8h", 0.2649, 0.2649, 0]], "relaxed_in": "r²SCAN", "starting_structure": "a calculated one from the Open Quantum Materials Database"}, "ground_state": {"method": "r²SCAN", "program": "our DFT code", "energy_above_hull_meV_per_atom": 62, "magnetic_order": "ferromagnetic", "kind_of_order_is_decided_in_this_method": false}, "notes_on_the_results": {"notes": ["Within 1.5 eV of the Fermi level the density of states, per eV and atom and averaged over about 0.1 eV, is highest (2.01) at −1.15 eV. It stays above half of that from −1.28 to −0.93 eV. Within 1.5 eV of the Fermi level it is lowest (0.034) at +0.30 eV.", "The remaining notes are on the crystal's structure and ground state.", "The magnetic order is undecided, since no order with opposed spins was tried."]}, "run_times": {"this_property": ["Our DFT code, r²SCAN single point with density of states, 2 runs (10 atoms, 9×9×9 k-mesh, 16×16×16 k-mesh for the density of states, spin-polarised): 27 to 68 s each on 16 vCPUs.", "Of these, the runs added for the analysis of the shells (methods run: r²SCAN) used 7.2 vCPU-minutes.", "Of these, the runs added for the analysis of the Fermi level (methods run: r²SCAN) used 18 vCPU-minutes.", "A calculation may also rest on runs that weren't added for it."]}}